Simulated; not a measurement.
{"formula": "Mg3Te2Se", "space_group": "Cc", "property": "point defect", "of": {"defect": "Al on Mg's site", "site": ["Mg", "4a", 0.0055, 0.239, 0.5225]}, "method": {"name": "HSE06 supercell at one k-point, with the atoms held where r²SCAN+rVV10 left them after a search in PBEsol, and corrected for its size", "program": "VASP 6.6.1, with our DFT code for the band gap and the permittivities, and pydefect 0.10.1 for the correction"}, "notes": ["Only the nearest neighbours are listed, so longer bonds may be left out.", "The remaining notes are on the crystal's structure and ground state.", "The gap in r²SCAN+rVV10 is typically 20 to 30% too narrow, by our tests.", "With spin–orbit coupling a gap in r²SCAN+rVV10 is usually too narrow, so it needn't be nearer the real one than the gap without."], "caution": "Some of these results are doubtful; see the notes after them.", "structure": {"cell": {"a": 7.672, "b": 13.301, "c": 7.658, "beta": 109.33}, "sites": [["Mg", "4a", 0, 0.0735, 0], ["Mg", "4a", 0.0055, 0.239, 0.5225], ["Mg", "4a", 0.0302, 0.416, 0.023], ["Te", "4a", 0.3851, 0.0843, 0.1393], ["Te", "4a", 0.3874, 0.254, 0.6392], ["Se", "4a", 0.3868, 0.4202, 0.1406]], "relaxed_in": "r²SCAN+rVV10", "starting_structure": "a calculated one from the Alexandria database"}, "values": {"host_band_gap_eV": 3.2, "stable_charges": null, "transition_levels": [{"charges": "+1/-1", "above_valence_band_eV": null, "below_conduction_band_eV": null}]}, "ground_state": {"method": "r²SCAN+rVV10", "program": "our DFT code", "energy_above_hull_meV_per_atom": 18, "magnetic_order": "none"}, "notes_on_the_results": {"notes": ["Charges from +1 to −1 were calculated, in a supercell of 48 atoms whose images lie 11.7 Å apart. There, at one mean-value k-point, away from Γ, VASP relaxed 14 defect structures with PBEsol, and then, with r²SCAN+rVV10, the best at each charge that the defect held. A relaxation stops, often at its first step in the second functional, once it is predicted to gain under 4 meV more in the first or 8 meV in the second, and that gain is counted. One that runs out of steps may have up to 50 meV left. The size correction (after Kumagai and Oba) uses a static permittivity of 7.1. Of three sites it is on the one that is lowest at a charge of +1, by 0.01 and 0.14 eV in PBEsol. Its other charges were started only there, and on another site its levels may differ.", "VASP then ran HSE06 on four of the defect's structures and on the perfect cell, with the atoms held. Those are the states that were stable in r²SCAN or might become so, and the hybrid hasn't tested any other charge. The valence-band top is the perfect cell's highest level, moved by r²SCAN's step from its k-point to the true top, and the gap of 3.2 eV is HSE06's by our DFT code. These values leave out spin–orbit coupling, which narrows the ground state's gap by 0.19 eV.", "As the Fermi level rises through the gap, the defect's charge seems to go from +1 to −1. (+1/−1) isn't settled: at a charge of 0, the study in r²SCAN, with self-interaction taken out, traps its electron, and the hybrid binds it less than that study does, and by under 0.6 eV if at all, on a structure from that study. Whatever that state's energy, the charges +1 and −1 cross 2.85 eV above the valence-band top and 0.35 eV below the conduction-band bottom, so the donor level is at least that deep. The charge of −1 may not be stable at all, since the state at a charge of 0 may lie lower.", "Counting from the valence-band top, the study from r²SCAN+rVV10's energies, in the same gap, has (+1/0) at 2.64 eV; (0/−1) unsettled at 3.05 eV. That study's energy at a charge of 0 isn't plain r²SCAN's, whose self-interaction tends to spread a carrier. The trapped electron's energy is taken from its orbital, as calculated in the same structure without that carrier. Not all of that study's levels are settled.", "At a charge of +1, it has 1 Se at 2.46 Å and 3 Te at 2.64 Å, where Mg had 1 Se at 2.58 Å and 3 Te at 2.78 Å. At a charge of −1, it has 1 Se at 2.55 Å, 2 Te at 2.77 Å and 2 Mg at 2.98 Å, where Mg had 1 Se at 2.58 Å and 3 Te at 2.78 Å (of which 1 Te is now 4.20 Å away), and lies 1.6 Å off the site.", "With self-interaction taken out, the study in r²SCAN traps an electron 0.56 eV from the conduction-band bottom, at a charge of 0. Methods can differ by half an eV or more on such a carrier, even on one structure.", "These further numbers aren't settled. A state at a charge of 0 isn't counted, since a carrier is bound less than in r²SCAN with its self-interaction taken out. If it is counted, then by HSE06's own states, at +1, 0 and −1, the metastable (+1/0) lies 0.14 eV below the conduction-band bottom.", "HSE06 often makes so wide a gap too narrow, by a few tenths of an eV or, in the widest, by over 2 eV, so levels may lie further from one edge or both than is given, and one just inside the true gap may be missed."], "on_the_method": {"known_error": "Twenty donors' levels were 0.13 eV from measured ones on average, but the eight deeper than 0.1 eV were 0.3 off and the worst 1.2."}}, "run_times": {"this_property": ["Our DFT code, r²SCAN single point, 2 runs (12 atoms): 9 s (3×3×3 k-mesh) and 24 s (5×5×5 k-mesh) on 4 vCPUs (AMD EPYC).", "Our DFT code, r²SCAN single point with band energies (12 atoms, 3×3×3 k-mesh, bands at 72 k-points): 13 s on 16 vCPUs (AMD EPYC).", "Our DFT code, r²SCAN single point with band energies (12 atoms, 3×3×3 k-mesh, bands at 13 k-points): 17 s on 4 vCPUs (AMD EPYC).", "Our DFT code, HSE06 single point with band energies (12 atoms, 20 k-points, bands at 2 k-points): 1.7 min on 16 vCPUs (AMD EPYC).", "Our DFT code, r²SCAN single point with band energies (12 atoms, 4×4×4 k-mesh, bands at 4 k-points): 24 s on 4 vCPUs (AMD EPYC).", "Our DFT code, r²SCAN DFPT Γ-point phonons, permittivity and Born charges with their ground state (12 atoms, 3×3×3 k-mesh, further k-points of its own for the field's response): 80 s on 16 vCPUs (AMD EPYC).", "pydefect, finite-size charge corrections, 21 runs: 2 to 3 s each on 4 vCPUs (AMD EPYC), summing to 52 s.", "Its runs, timed or not, include those on the perfect crystal, and the semilocal search for the defect's structures."]}}